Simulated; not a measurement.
{"defect": "a vacancy of N", "place": "in the electrode's outer plane at interface 1", "stack": "amorphous SiO₂ between TiN(001) electrodes with 1.7 more O per nm²", "series": ["The electrode's outermost N site at interface 1, in a stack of amorphous SiO₂ between TiN(001) electrodes with 1.7 more O per nm², by what takes it", "A vacancy of N, in a stack of amorphous SiO₂ between TiN(001) electrodes with 1.7 more O per nm², by its depth"], "model": "The clean cell has 266 atoms and an area of 116 Å², with sides of 10.8 and 10.8 Å. It repeats the electrode and the oxide with no vacuum, so it's a shorted capacitor with two interfaces, whose outer planes of metal are 20.8 Å apart. The electrode is 5 atomic planes of rock-salt TiN(001). It has r²SCAN's lattice. The oxide has 2 O atoms beyond its formula for each interface. The learned potential PET-MAD melted the oxide and cooled it over 19 ps to its bulk's density, with springs that kept the electrode whole, the silica fully bonded and the layers from mixing. r²SCAN took the lowest of 2 such stacks, tried 14 local disturbances on it (none of the last round lowered it by over 0.06 eV), and relaxed its atoms and period. It is one model, and a real interface has many structures. A barrier comes from a straight line through the oxide's inner potentials, extended towards the metal, though in a glass they can bend. ", "method": "Plane-wave PAW DFT, with waves that fade out about a cutoff of 510 eV and end at 561, a shifted 2×2×1 k-mesh and 0.2 eV of Gaussian smearing, extrapolated to none. The meta-GGA r²SCAN relaxed all the atoms. The screened hybrid HSE06, the meta-GGA LAK and the GGA PBEsol are single points on its structures. Each functional's last run had a search for lower electronic states, and a free spin unless a note says otherwise. A hybrid gives the oxide the widest gap of these, and is the least suited to the metal. The learned potential PET-MAD relaxed 20 starts at this site. r²SCAN relaxed 3 of the resulting forms. Before r²SCAN's lowest form was chosen, another learned potential relaxed 64 distortions of the best so far, which gave no new form to try. The lattice is the clean stack's. Every formation energy includes r²SCAN's step to a 4×4×1 mesh, which is +0.04 eV. The oxide's band edges are its bulk's in the same functional, lined up by the potential at its inner atoms. A glass's lie in the tails of its bands. The cell is neutral, so any charge on the defect comes from the electrodes, whose Fermi level sets it. Every value is for this cell's 8.6 × 10¹³ defects per cm², with no correction to a lone defect. Inside the oxide that density favours smaller charges, lowers a positive defect's levels and raises a negative one's. No value has vibrations or temperature.", "known_errors": "Against 10 measured barriers for electrons, in stacks with stoichiometric interfaces, HSE06 was 1.34 eV off on average (42% of their size), mostly too low. That failed our check, as it did no better between like cases than predicting no change. Against 8 measured barriers for electrons, in stacks with oxidised interfaces, HSE06 was 0.80 eV off on average (25% of their size), mostly too low. That failed our check, as it did no better between like cases than predicting no change. A defect's shift of the barrier had the measured sign in 9 of 9 cases in HSE06, as a median over sites, though 7 of those medians were under 0.1 eV. No formation energy or size of a shift was checked. Where this model's barriers differ from a real gate's, a defect inside the oxide can take another charge there, and its energy differs by about its charge times that. In r²SCAN, doubling the cell's area (at one k-point) lowered the formation energies of charged defects inside the oxide by 0.07 to 0.21 eV in HfO₂ (four cases, averaging 3.5% of their mean size) and by 0.4 to 0.5 eV in SiO₂ (three, 23%). It moved two in amorphous Al₂O₃ by −0.1 and +0.7 eV, the second of which had rebuilt the small cell's glass, and two at an interface by up to 0.06 eV. A harder search, from other random starts, agreed within 0.02 eV in 22 of 23 sampled cases, and lowered one O vacancy in a glass by 1.4 eV (23%). Both used only PET-MAD. Further starts from another learned potential lowered 5 of 50 cases by over 0.1 eV, by a median of 0.4 eV (19%) and up to 4.8, and the method says whether this case had those. No search annealed, so a lower form can still be missed, above all in a glass.", "conventions": "A formation energy exchanges atoms with N₂ molecules. Edges and peaks count from the Fermi level, and the near atoms' places from the defect, with z rising through the oxide from interface 1 to 2. The barrier runs from the Fermi level to the oxide's conduction edge. The bands' shift fades towards a far electrode because the two are shorted. The barrier's shift follows that of the bands back to the nearer interface, and a positive one raises the electrode's effective work function.", "the_site_in_the_clean_stack_in_r²SCAN": [{"atom": "N113", "bonds_angstrom": ["Ti 2.10", "Ti 2.13", "Ti 2.13", "Ti 2.14", "Ti 2.16"], "bader_charge": -1.71}], "formation_energy_eV": {"HSE06": 2.65, "LAK": 3.04, "r²SCAN": 3.03, "PBEsol": 2.71}, "electron_barrier_of_the_clean_interface_eV": {"HSE06": 2.65, "LAK": 2.2, "r²SCAN": 2.47, "PBEsol": 2.19}, "shift_of_that_barrier_eV": {"HSE06": -0.02, "LAK": -0.02, "r²SCAN": -0.02, "PBEsol": -0.02}, "agreement_of_the_functionals": {"formation_energy": "the same sign in all, with a spread of 0.39 eV, or 14% of its mean size", "shift_of_the_barrier": "within 0.02 eV of zero in all, with a spread of 0.00 eV"}, "relaxed_structure": {"r²SCAN": {"bonds_angstrom": {"Ti117": {"O208": 1.92, "N106": 1.99, "N107": 2.01, "N83": 2.3, "N112": 2.32}, "Ti95": {"N61": 2.06, "N83": 2.06, "N84": 2.08, "N90": 2.15, "N91": 2.17}, "Ti125": {"N91": 1.97, "N122": 1.98, "N114": 2.08, "N121": 2.12}, "Ti124": {"N120": 1.98, "N90": 2.0, "N121": 2.02, "N112": 2.16}, "Ti118": {"O263": 1.88, "N108": 1.95, "N114": 2.1, "N107": 2.15, "N84": 2.31}}, "distances_across_the_vacancy_angstrom": {"Ti117–Ti118": {"now": 3.17, "clean": 2.93}, "Ti95–Ti125": {"now": 3.07, "clean": 2.95}, "Ti95–Ti124": {"now": 3.11, "clean": 2.96}, "Ti125–Ti124": {"now": 3.21, "clean": 2.98}, "Ti125–Ti118": {"now": 3.21, "clean": 2.99}, "Ti117–Ti124": {"now": 3.36, "clean": 3.15}}, "largest_move_of_a_host_atom_angstrom": {"within 5 Å": 0.2, "beyond": 0.03}, "near_atoms_angstrom": {"Ti95": [0.05, 0.02, -2.16], "Ti125": [-2.22, -0.43, -0.14], "Ti117": [2.2, 0.55, 0.27], "Ti124": [0.41, -2.27, -0.09], "Ti118": [-0.48, 2.24, 0.24], "N83": [2.08, 0.38, -2.02], "N121": [-1.61, -2.45, 0.03], "N84": [-0.4, 2.05, -2.06], "N107": [1.65, 2.47, 0.03], "N114": [-2.48, 1.63, 0.04], "O208": [1.95, 0.58, 2.18], "N90": [0.43, -2.09, -2.08], "N91": [-2.07, -0.42, -2.11], "N112": [2.42, -1.75, 0.51], "O263": [-0.54, 2.3, 2.12], "Ti87": [1.65, 2.42, -2.1], "Ti96": [-2.44, 1.65, -2.12], "N61": [0.01, -0.02, -4.22], "N108": [-0.84, 4.13, -0.05], "N106": [4.15, 0.78, -0.06], "N122": [-4.16, -0.82, -0.13], "N120": [0.86, -4.2, -0.04]}}}, "electrons": {"HSE06": {"oxide_edges_nearest_the_defect_in_the_clean_stack_eV": {"valence": -4.82, "conduction": 2.65}, "bader_charges": {"Ti117": 1.9, "Ti95": 1.5, "Ti125": 1.69, "Ti124": 1.73, "Ti118": 1.94}, "their_changes_from_the_clean_stack": {"Ti117": -0.21, "Ti95": -0.41, "Ti125": -0.2, "Ti124": -0.19, "Ti118": -0.17}, "spin_on_the_near_atoms_muB": 0.0, "shift_of_the_oxide's_bands_eV_by_distance_from_that_interface": {"4 Å": -0.02, "8 Å": -0.01, "11 Å": -0.01, "14 Å": 0.0, "17 Å": 0.0}}, "LAK": {"oxide_edges_nearest_the_defect_in_the_clean_stack_eV": {"valence": -4.02, "conduction": 2.2}, "bader_charges": {"Ti117": 1.91, "Ti95": 1.44, "Ti125": 1.73, "Ti124": 1.75, "Ti118": 1.96}, "their_changes_from_the_clean_stack": {"Ti117": -0.2, "Ti95": -0.49, "Ti125": -0.19, "Ti124": -0.17, "Ti118": -0.16}, "spin_on_the_near_atoms_muB": 0.0, "shift_of_the_oxide's_bands_eV_by_distance_from_that_interface": {"4 Å": -0.01, "8 Å": -0.01, "11 Å": -0.01, "14 Å": 0.0, "17 Å": 0.0}}, "r²SCAN": {"oxide_edges_nearest_the_defect_in_the_clean_stack_eV": {"valence": -3.89, "conduction": 2.47}, "bader_charges": {"Ti117": 1.85, "Ti95": 1.45, "Ti125": 1.66, "Ti124": 1.69, "Ti118": 1.89}, "their_changes_from_the_clean_stack": {"Ti117": -0.2, "Ti95": -0.4, "Ti125": -0.19, "Ti124": -0.18, "Ti118": -0.17}, "spin_on_the_near_atoms_muB": 0.0, "shift_of_the_oxide's_bands_eV_by_distance_from_that_interface": {"4 Å": -0.02, "8 Å": -0.01, "11 Å": -0.01, "14 Å": 0.0, "17 Å": 0.0}}, "PBEsol": {"oxide_edges_nearest_the_defect_in_the_clean_stack_eV": {"valence": -3.44, "conduction": 2.19}, "bader_charges": {"Ti117": 1.75, "Ti95": 1.42, "Ti125": 1.56, "Ti124": 1.59, "Ti118": 1.78}, "their_changes_from_the_clean_stack": {"Ti117": -0.19, "Ti95": -0.33, "Ti125": -0.19, "Ti124": -0.18, "Ti118": -0.16}, "spin_on_the_near_atoms_muB": 0.0, "shift_of_the_oxide's_bands_eV_by_distance_from_that_interface": {"4 Å": -0.02, "8 Å": -0.01, "11 Å": -0.01, "14 Å": 0.0, "17 Å": 0.0}}}, "run_times": ["search of the defect's forms with the learned potential PET-MAD (265 atoms): 269 s on 16 vCPUs (AMD EPYC).", "relaxation with r²SCAN, 4 runs (265 to 266 atoms): 79 to 220 s each on 16 vCPUs (AMD EPYC, Intel Xeon).", "single point with r²SCAN, 4 runs (265 to 266 atoms): 369 to 1,199 s each on 16 vCPUs (AMD EPYC, Intel Xeon).", "relaxations with a learned potential, and not DFT (265 atoms): 11 s on one shared H100.", "single point with HSE06, 2 runs (265 to 266 atoms): 195 to 231 s each on one H200.", "single point with LAK, 2 runs (265 to 266 atoms): 733 to 951 s each on 16 vCPUs (AMD EPYC).", "single point with PBEsol, 2 runs (265 to 266 atoms): 420 to 566 s each on 16 vCPUs (AMD EPYC)."]}